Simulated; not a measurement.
{"title": "A matched pair for the selective deposition of Mo: MoCl₅, with BuSH as the inhibitor, on NiAl(110) and on SiO₂", "precursor": "MoCl₅ [molybdenum pentachloride]", "inhibitor": "BuSH [butanethiol]", "series": ["Selective deposition: MoCl₅ [molybdenum pentachloride], after BuSH [butanethiol], on two surfaces. The first is each member in turn, and the second is amorphous SiO₂ with 4.1 OH per nm²"], "method": "Plane-wave PAW DFT, on periodic slabs. Learned potentials quenched any glass and proposed the poses and paths, and r²SCAN+rVV10 refined the lowest, so it gives the structures, bond lengths and charges. The other functionals' energies are single points on those structures, with hybrids only where the slab has a gap. A lower pose or path may exist, and only a few sorts of first reaction were searched. On a layer those were up to three sorts at what is left of the surface, and one attack on the inhibitor.", "known_errors": "Such calculations failed our test of whether they predict a measured selectivity. A kinetic rule, which we fixed beforehand, turned their energies into a call of growth on one surface, on the other, or with no selectivity. It was right for 22 of 50 published cases (44%), where always saying “no selectivity” is right for 25. Of the 25 selective cases it got 6 and had 3 backwards, and it called 9 of the other 25 selective. Where all the functionals agreed it was right for 19 of 38. On 24 further cases it got 11, as does that same guess. This tests the slabs, the energies and that rule together, and says nothing of any one energy's accuracy. The simpler comparisons of rates that are given here weren't tested themselves, and neither they nor the methods' agreement should be read as a forecast of whether or where a film grows. Each surface is one small, ideal patch, which is taken to stay as it is. A rate is that of the most reactive site that was found, however scarce, so a face with few such sites can seem as reactive as one with many. Steps, grain boundaries, dirt, later reactions, the precursor's decomposition in the gas and the growth of nuclei are left out, so a ratio of first steps' rates isn't a film's selectivity. This method's transition states missed our check against measurements: r²SCAN+rVV10 put 18 of 19, mostly of small molecules on silicon and metals, lower against the gas than experiments do, and was off by 0.38 eV on average (76% of their mean size, or 3.7 decades in a rate at 250 °C), and rev-vdW-DF2 by 0.30 eV (59%). A second check judged r²SCAN+rVV10's mean errors by pass marks that we fixed beforehand. Its measurements are mostly of small molecules, and its desorptions mostly of weakly bound ones, near 200 K. The 55 free-energy barriers to desorption from metals were 22% off, mostly too high, which passes, but is no better than guessing one value for all (rev-vdW-DF2 was 30% off, mostly too low, and misses). Without Au and Ag r²SCAN+rVV10's error is 32%, which would miss. The 31 on bare oxides and graphite were 18% off, which passes (rev-vdW-DF2 was 29% off, and misses). The 20 prefactors of desorption were 1.5 decades off, mostly too high, which only just passes, but is no better than guessing one value for all. The 16 free-energy barriers to a first reaction on metals were 26% off, mostly too low, which misses (rev-vdW-DF2 was 26% off, mostly too low, and misses). The 14 free-energy barriers to a layer's decomposition on metals were 51% off, mostly too high, which misses, and is no better than guessing one value for all (rev-vdW-DF2 was 50% off, and misses). The worst was four times too high, in a perfect layer that left its fragments no free site, and 3 more layers gave no value. The 10 chances that a precursor reacts at a collision were 4.2 decades off, too high in 8, which misses, and is no better than guessing one value for all (rev-vdW-DF2 was 4.0 decades off, too high in 8, and misses). About half of those references are our estimates from the dose that saturates a face, whereas the calculation is for its best site. The 12 chances that H₂ or CH₄ reacts at a collision with a metal were 1.6 decades off, too high in 12, which passes (rev-vdW-DF2 was 1.0 decades off, too high in 10, and passes). The 43 full layers' densities were 27% off, which misses. On metals the outcome was right for 42 of 43 molecules that react on heating, and 18 of 27 that leave whole, which misses. Another 5 of its slowest cases hadn't ended. No rate was checked for a precursor of Mo, Ru or Hf, on a native oxide, or for any precursor on a layer. The SiO₂ slab isn't in its lowest form. The values here count from the slab as it was prepared, unless they say otherwise.", "definitions": "Energies are electronic ones, in eV, with no zero-point term. A binding energy, a top and a reaction energy count from the surface and the molecule apart, and are negative where they lie lower. A reaction's top is its highest saddle, or what stands in for one, and its products may lie higher still. Its barrier is that top above the whole molecule's bound state, as it's given. No barrier was searched between that state and the gas or a path's start, so the desorption barrier is taken as the binding's size. A reaction's values are those of the site where its path was followed, and its product may lie lower at another. A table of the fastest reaction's rates takes each method's own fastest at each temperature. But on a layer each reaction's way in from the gas was followed too, and gives the top where it's the harder step. A layer's loss counts from the intact layer, with any co-reactant apart. It's that of one of the better-held molecules, so a weaker one may go sooner, and the last ones later. A method that has no value for it is given r²SCAN+rVV10's in the fates. Those and the uptakes are a freshly dosed layer's, before any co-reactant. A star marks what is bound to the surface, and ·H a molecule or ligand that has taken up a hydrogen.", "rates": {"about": "Rates are by transition-state theory, from each named method's energies on r²SCAN+rVV10's structures, with a value for each temperature. The spread is the range of the methods' logarithms. rev-vdW-DF2 and optB88-vdW are close kin, so their agreement shows little. Gases are ideal, with their translation, rigid rotation, symmetry number and spin. Calculated vibrations are r²SCAN+rVV10's harmonic ones, of the whole molecule and of the surface's light atoms that it engages. A small imaginary one counts as real, and any under 50 cm⁻¹ is raised to that. Vibrations from the clean face are r²SCAN+rVV10's harmonic ones for the same sort of state without the inhibitor, so they leave out any entropy that crowding takes. Estimated vibrations come from a rule of ours, which turns a gas's rigid motions into soft vibrations and is fitted to calculated ones, so their prefactors are only typical ones. On 919 calculated states, most of them outside that fit, it misses the free energy's thermal part by 12% on average (about 13-fold in a rate at 280 °C), and by far more with bulky ligands, so it's shifted to match a like calculated state where there is one. Every site is taken to cover 0.2 nm², to match the calculated one, to ignore its neighbours and to trap each molecule that strikes it while it's empty. Desorption follows from that by detailed balance. “At once” marks a constant over kT/h, about 10¹³ s⁻¹, where this theory fails and no spread is given. A reaction's rate is how fast an unreacted site is converted for good, if that were its only reaction. A product can fall back until its by-product leaves, or until a further step uses it up, which is assumed to take a second. Only the time that a site spends unreacted is counted, so a rate can exceed that step's. A reaction with no barrier, whose product lies below the bound molecule, is taken straight from the gas, with no wait as that molecule, so its rate is an upper limit. An H atom that splits off an arriving molecule on a metal is assumed not to return. The rate includes the wait for a molecule, so it can't exceed the collisions, and methods that all reach that limit may still differ on the barrier. Tunnelling, other conformers and a weakly bound molecule's free gliding are left out, so the spread isn't the whole error. These are single steps on an ideal face, and not rates of growth.", "celsius": [250, 400, 550], "pressures_Pa": {"precursor": 10, "inhibitor": 100}}, "surfaces": {"NiAl(110)": {"is": "bare NiAl(110)", "work_function_eV": {"r²SCAN+rVV10": 4.87}}, "SiO₂": {"is": "amorphous SiO₂ with 4.1 OH per nm²", "note": "This is one patch of 1.5 nm² of one glass, whose sites differ from each other and from other patches'. It has strained small rings, and hollows about 5 Å deep.", "slab's_band_edges_from_the_vacuum_eV": {"r²SCAN+rVV10": {"highest_filled": -8.15, "lowest_empty": -1.93}, "HSE06-D3(BJ)": {"highest_filled": -9.09, "lowest_empty": -1.75}}}}, "precursor_on_the_clean_surfaces": {"NiAl(110)": {"cell": "0.92 nm², 64 atoms before the gas, 3×3 k-points and 510 eV", "whole_molecule": {"held_by": "4 bonds between its Cl and the face's Al, 1 bond between its Mo and the face's Ni and 4 bonds between its Mo and the face's Al", "shortest_distances_Å": {"its Cl to the face's Al": 2.3, "its Mo to the face's Ni": 2.59, "its Mo to the face's Al": 3.3}, "its_most_stretched_bond": "Mo–Cl, by 11%", "bader_charge_of_the_bound_molecule_e": -1.92, "binding_energy_eV": {"r²SCAN+rVV10": -3.66, "rev-vdW-DF2": -3.08, "optB88-vdW": -3.22, "spread": "0.58 eV (16%)"}, "vibrations": "calculated", "desorption": {"log10_prefactor_per_second_at_400_C": 17.5, "log10_rate_constant_per_second": {"r²SCAN+rVV10": [-16.5, -8.9, -4.1], "rev-vdW-DF2": [-10.8, -4.5, -0.5], "optB88-vdW": [-12.3, -5.6, -1.4], "spread": [5.7, 4.4, 3.6]}}}, "fastest_reaction_by_r²SCAN+rVV10_at_400_C": {"equation": "MoCl₅ → MoCl₄* + Cl*", "doubts": ["Some of these results are doubtful; see the notes after them."], "sort": "scission of its Mo–Cl bond", "bader_charge_of_the_gas's_atoms_at_its_end_e": -1.9, "reaction_energy_eV": {"r²SCAN+rVV10": -3.84, "rev-vdW-DF2": -3.27, "optB88-vdW": -3.27, "spread": "0.57 eV (15%)"}, "vibrations": "calculated", "notes_on_the_results": {"doubts": ["No barrier was found on the path to its product, so its rate is an upper limit.", "Its path starts from a shallow minimum 0.29 eV above the bound molecule in r²SCAN+rVV10, so a molecule that has settled needs at least that much.", "Its reaction energy is that of a lower form of the product, to which no way was calculated."]}}}, "SiO₂": {"cell": "1.45 nm², 101 atoms before the gas, 1×1 k-points and 540 eV", "whole_molecule": {"held_by": "1 bond between its Mo and the face's O and 1 hydrogen bond between its Cl and the face's H", "shortest_distances_Å": {"its Mo to the face's O": 2.28, "its Cl to the face's H": 2.11}, "bader_charge_of_the_bound_molecule_e": -0.04, "binding_energy_eV": {"r²SCAN+rVV10": -1.08, "rev-vdW-DF2": -0.9, "optB88-vdW": -1.18, "HSE06-D3(BJ)": -1.15, "spread": "0.28 eV (26%)"}, "vibrations": "calculated", "desorption": {"log10_prefactor_per_second_at_400_C": 17.6, "log10_rate_constant_per_second": {"r²SCAN+rVV10": [8.3, 10.4, 11.7], "rev-vdW-DF2": [10.0, 11.7, 12.8], "optB88-vdW": [7.4, 9.7, 11.1], "HSE06-D3(BJ)": [7.6, 9.9, 11.3], "spread": [2.6, 2.0, 1.7]}}}, "fastest_reaction_by_r²SCAN+rVV10_at_400_C": {"equation": "O–H* + MoCl₅ → O–MoCl₄* + HCl", "doubts": ["Some of these results are doubtful; see the notes after them."], "sort": "exchange of its Cl with the face's O–H", "lengths_at_its_top_Å": {"O–H, parting": 1.83, "H–Cl, forming": 1.31, "Mo–O, forming": 1.96}, "reaction_energy_with_the_by_product_in_the_gas_eV": {"r²SCAN+rVV10": -0.2, "rev-vdW-DF2": -0.15, "optB88-vdW": -0.4, "HSE06-D3(BJ)": -0.35, "spread": "0.25 eV (125%)"}, "the_same_with_the_product_settled_to_a_lower_form_which_the_rates_do_not_use_eV": {"r²SCAN+rVV10": -0.67, "rev-vdW-DF2": -0.5, "optB88-vdW": -0.65, "HSE06-D3(BJ)": -0.72, "spread": "0.22 eV (33%)"}, "desorption_barrier_of_the_by_product_eV": {"r²SCAN+rVV10": 0.34, "rev-vdW-DF2": 0.31, "optB88-vdW": 0.4, "HSE06-D3(BJ)": 0.37, "spread": "0.09 eV (26%)"}, "vibrations": "calculated", "log10_prefactor_per_second_at_400_C": 13.3, "notes_on_the_results": {"doubts": ["Another proposed path, which might be lower, came to nothing in DFT."]}}, "other_reactions": [{"equation": "MoCl₅ → MoCl₄* + Cl*", "no_result": "DFT followed it, but its top, its product or its rate was unsound, so its values are left out. As calculated it wasn't clearly faster than those that are given, though it might be."}]}}, "inhibitor_on_the_clean_surfaces": {"NiAl(110)": {"cell": "0.92 nm², 64 atoms before the gas, 3×3 k-points and 510 eV", "whole_molecule": {"held_by": "1 bond between its S and the face's Ni", "shortest_distances_Å": {"its S to the face's Ni": 2.24}, "bader_charge_of_the_bound_molecule_e": 0.02, "binding_energy_eV": {"r²SCAN+rVV10": -0.97, "rev-vdW-DF2": -0.83, "optB88-vdW": -0.86, "spread": "0.14 eV (14%)"}, "vibrations": "calculated", "desorption": {"log10_prefactor_per_second_at_400_C": 17.4, "log10_rate_constant_per_second": {"r²SCAN+rVV10": [9.3, 11.1, 12.2], "rev-vdW-DF2": [10.6, 12.2, 13.1], "optB88-vdW": [10.3, 11.9, 12.9], "spread": [1.3, 0.9]}}}, "fastest_reaction_by_r²SCAN+rVV10_at_400_C": {"equation": "BuSH → SBu* + H*, by S–H scission", "doubts": ["Some of these results are doubtful; see the notes after them."], "sort": "scission of its S–H bond", "lengths_at_its_top_Å": {"S–H, parting": 1.51}, "bader_charge_of_the_gas's_atoms_at_its_end_e": -1.23, "vibrations": "calculated and estimated", "log10_prefactor_per_second_at_400_C": 13.1, "notes_on_the_results": {"doubts": ["By r²SCAN+rVV10 at 400 °C its H could return within a second, so its rate holds only if that H is carried off.", "Its top has no imaginary vibration among the atoms that were moved, so it's very flat, or needs more of the face to move.", "Its reaction energy is that of a lower form of the product, to which no way was calculated."]}}, "other_reactions": [{"equation": "BuSH → SH* + C₄H₉*", "doubts": ["Some of these results are doubtful; see the notes after them."], "notes_on_the_results": {"doubts": ["At 400 °C its product mostly falls back.", "Its reaction energy is that of a lower form of the product, to which no way was calculated."]}}]}, "SiO₂": {"cell": "1.45 nm², 101 atoms before the gas, 1×1 k-points and 540 eV", "whole_molecule": {"held_by": "2 hydrogen bonds between its S and the face's H", "shortest_distances_Å": {"its S to the face's H": 2.17}, "bader_charge_of_the_bound_molecule_e": 0.09, "binding_energy_eV": {"r²SCAN+rVV10": -0.94, "rev-vdW-DF2": -0.9, "optB88-vdW": -1.14, "HSE06-D3(BJ)": -1.03, "ωB97M-V": -0.94, "spread": "0.24 eV (26%)"}, "vibrations": "calculated", "desorption": {"log10_prefactor_per_second_at_400_C": 17.2, "log10_rate_constant_per_second": {"r²SCAN+rVV10": [9.5, 11.2, 12.3], "rev-vdW-DF2": [9.9, 11.6, 12.6], "optB88-vdW": [7.5, 9.7, 11.1], "HSE06-D3(BJ)": [8.6, 10.6, 11.8], "ωB97M-V": [9.5, 11.3, 12.3], "spread": [2.4, 1.9, 1.5]}}}, "fastest_reaction_by_r²SCAN+rVV10_at_400_C": {"equation": "OH* + BuSH → SBu* + H₂O", "sort": "condensation of its S–H with the face's O–H group", "lengths_at_its_top_Å": {"S–H, parting": 1.68, "Si–O, parting": 1.74, "H–O, forming": 1.16, "Si–S, forming": 2.47}, "desorption_barrier_of_the_by_product_eV": {"r²SCAN+rVV10": 0.2, "rev-vdW-DF2": 0.06, "optB88-vdW": 0.13, "HSE06-D3(BJ)": 0.06, "ωB97M-V": 0.17, "spread": "0.14 eV (70%)"}, "vibrations": "calculated", "log10_prefactor_per_second_at_400_C": 11.9}, "other_reactions": [{"equation": "BuSH → SBu* + H*, by S–H scission, opening one of the face's Si–O bonds", "notes_on_the_results": {"doubts": ["At 400 °C its product mostly falls back.", "A path with a saddle 0.12 eV lower was passed over, for its poorer product or its other stages."]}}]}}, "inhibitor_layers": {"NiAl(110)": {"form": "a layer of C₄H₉S from BuSH, held by S–Ni bonds (BuSH → C₄H₉S* + ½ H₂)", "molecules_in_the_cell": 6, "molecules_per_nm2": 6.5, "height_Å": 7.5, "bonds_to_the_face": {"S–Ni": {"for_each_molecule": 1.3, "mean_Å": 2.26}, "S–Al": {"for_each_molecule": 1.7, "mean_Å": 2.51}}, "share_of_the_face_hidden_from_above": 1.0, "widest_opening_from_above_Å": 0.0, "widest_opening_with_one_missing_Å": 1.6, "energy_of_adding_the_first_eV": {"r²SCAN+rVV10": -1.53, "rev-vdW-DF2": -1.3, "optB88-vdW": -1.29, "spread": "0.24 eV (16%)"}, "loss_by_heat": {"equation": "C₄H₉S* → C₄H₉* + S*", "doubts": ["Some of these results are doubtful; see the notes after them."], "reaction_energy_eV": {"r²SCAN+rVV10": 0.7, "rev-vdW-DF2": 0.58, "optB88-vdW": 0.55, "spread": "0.15 eV (21%)"}, "vibrations": "calculated and estimated", "log10_rate_of_crossing_its_top_per_molecule_per_second": {"r²SCAN+rVV10": [3.2, 5.4, 6.8], "rev-vdW-DF2": [4.4, 6.3, 7.6], "optB88-vdW": [4.2, 6.2, 7.5], "spread": [1.2, 0.9, 0.8]}, "notes_on_the_results": {"doubts": ["By r²SCAN+rVV10 at 400 °C its product mostly falls back, so its rate of crossing is an upper limit on its decomposing by this path.", "In C₄H₉S* → C₄H₉* + S* nothing was followed to the gas. Its products lie where the path ended, which may be far above their lowest places. So the molecule may decompose nearly as fast as it crosses that top."]}}}, "SiO₂": {"form": "a layer of C₄H₉S from BuSH, held by S–Si bonds, in place of some of the face's OH (BuSH + OH* → C₄H₉S* + H₂O)", "molecules_in_the_cell": 5, "molecules_per_nm2": 3.4, "height_Å": 3.5, "bonds_to_the_face": {"S–Si": {"for_each_molecule": 1.0, "mean_Å": 2.11}}, "share_of_the_face_hidden_from_above": 0.94, "widest_opening_from_above_Å": 1.6, "widest_opening_with_one_missing_Å": 2.4, "face's_protons_left_in_the_cell": {"O–H": 1}, "energy_of_adding_the_first_eV": {"r²SCAN+rVV10": 0.24, "rev-vdW-DF2": 0.19, "optB88-vdW": 0.06, "HSE06-D3(BJ)": 0.06, "ωB97M-V": 0.2, "spread": "0.18 eV (75%)"}, "notes_on_the_results": {"doubts": ["By r²SCAN+rVV10 this form wouldn't be taken up in 100 s at 100 Pa and then stay for a second, between 100 and 300 °C, so the layer may not form.", "At 200 °C, with the inhibitor at 100 Pa and what it gives off at 0.1 Pa, this layer's free energy is about 1.7 eV a cell above that of the clean face, by r²SCAN+rVV10 and a lone molecule's thermal terms. So it would fill only with more of the inhibitor, or less of that gas."]}}}, "precursor_on_a_full_layer": {"NiAl(110)": {"note": "These take the layer as given, though r²SCAN+rVV10 doesn't show it to stay at 250 or 400 or 550 °C.", "cell": "0.92 nm², with 148 atoms in the slab and its layer, 2×2 k-points and a cutoff of 510 eV", "doubts": ["Some of these results are doubtful; see the notes after them."], "whole_molecule": {"held_by": "the charge that it has traded with the surface, with no bond or hydrogen bond, going by distances", "shortest_distances_Å": {"its Mo to an inhibitor's H": 2.85}, "height_of_its_Mo_above_the_undisturbed_layer's_highest_heavy_atom_Å": 3.3, "bader_charge_of_the_bound_molecule_e": -0.5, "binding_energy_eV": {"r²SCAN+rVV10": -1.27, "rev-vdW-DF2": -1.04, "optB88-vdW": -1.27, "spread": "0.23 eV (18%)"}, "vibrations": "estimated", "desorption": {"log10_prefactor_per_second_at_400_C": 16.8, "log10_rate_constant_per_second": {"r²SCAN+rVV10": [6.0, 8.5, 10.0], "rev-vdW-DF2": [8.2, 10.1, 11.3], "optB88-vdW": [6.0, 8.5, 10.0], "spread": [2.2, 1.6, 1.3]}}}, "other_reactions": [{"equation": "MoCl₅ → MoCl₄* + Cl*", "doubts": ["Its way in between the inhibitors wasn't followed all the way from the gas, and may have a higher point.", "Some of these results are doubtful; see the notes after them."], "notes_on_the_results": {"doubts": ["At 400 °C its product mostly falls back.", "Its saddle wasn't followed down to the reactants and the products.", "The search moved inhibitors by up to 1.9 Å across the face, and the energies include that. No barrier to those moves was calculated, so the layer may block more than this shows.", "The search drew one of the face's own Al atoms 11.2 Å up, and the energies include that. No barrier to that was calculated.", "The search drew one of the face's own Al atoms 9.3 Å up in the products, and the energies include that. No barrier to that was calculated."]}}], "notes_on_the_results": {"doubts": ["The bound precursor is partly or wholly an ion, with no bond to the face or the layer. Such ions repel, so this binding holds only for about one to a cell, and doesn't show that they would fill the sites. No hybrid checked that transfer of charge, which semilocal functionals tend to overstate."]}}, "SiO₂": "It wasn't calculated, since this layer isn't shown to stay at any of these temperatures, by any of the methods."}, "precursor_on_a_layer_with_one_molecule_missing": {"NiAl(110)": {"note": "These take the layer as given, though r²SCAN+rVV10 doesn't show it to stay at 250 or 400 or 550 °C.", "cell": "0.92 nm², with 134 atoms in the slab and its layer, 2×2 k-points and a cutoff of 510 eV", "doubts": ["Some of these results are doubtful; see the notes after them."], "whole_molecule": {"held_by": "the charge that it has traded with the surface, with no bond or hydrogen bond, going by distances", "shortest_distances_Å": {"its Cl to an inhibitor's H": 2.67}, "height_of_its_Mo_above_the_undisturbed_layer's_highest_heavy_atom_Å": 1.8, "bader_charge_of_the_bound_molecule_e": -0.64, "binding_energy_eV": {"r²SCAN+rVV10": -1.68, "rev-vdW-DF2": -1.32, "optB88-vdW": -1.61, "spread": "0.36 eV (21%)"}, "vibrations": "estimated", "desorption": {"log10_prefactor_per_second_at_400_C": 16.8, "log10_rate_constant_per_second": {"r²SCAN+rVV10": [2.0, 5.3, 7.4], "rev-vdW-DF2": [5.5, 8.0, 9.6], "optB88-vdW": [2.7, 5.9, 7.9], "spread": [3.5, 2.7, 2.2]}}}, "notes_on_the_results": {"doubts": ["The bound precursor is partly or wholly an ion, with no bond to the face or the layer. Such ions repel, so this binding holds only for about one to a cell, and doesn't show that they would fill the sites. No hybrid checked that transfer of charge, which semilocal functionals tend to overstate.", "The search met a form of the layer that lies 0.23 eV below the one that it was given, and its energies count from that."]}}, "SiO₂": "It wasn't calculated, since this layer isn't shown to stay at any of these temperatures, by any of the methods."}, "comparison": {"about": "These are calculated steps on ideal slabs, and no forecast of whether or where a film grows, even where the methods agree. A rule that we built on such steps called 22 of 50 published cases of selective deposition rightly (44%), where always saying “no selectivity” gets 25. What follows comes from the same states as the rates above. The precursor's uptake is how often an empty site gains it for at least a second. Where the bound molecule stays that long, every collision is assumed to count, less any that a calculated saddle before that state turns back. Otherwise it's the collisions times the chance of its likeliest reaction that leaves its central atom there. It has a range where a product can fall back or carry that atom off, or where the whole molecule, if it ignored its neighbours, would fill most sites but leaves within a second, as the further step that uses that state up takes a second or no time. Where r²SCAN+rVV10 has a by-product leave within that second, its calculated exit is the further step, and gives no range. By our own criterion the inhibitor stays where a lone molecule takes the layer's form within 100 s at 100 Pa, and then can't return to the gas within a second. A form that loses an H to a metal, or an acidic one to a bare metallic nitride's N or a metal's adsorbed O (whose hop to the metal is assumed), stays instead unless it's over 0.2 eV uphill in free energy, with that H adsorbed or gone as H₂ at 0.1 Pa, and always where we lack the H's energy. The layer is then taken to be complete, unless heat removes one of its molecules, or takes one over the top of a scission on a metal (other than a β hydrogen's), within a second, which may only thin it, and the precursor then has no rate. Nor has it where a form that wouldn't last crosses such a top, or loses one of two fragments other than H, sooner than it returns to the gas. Otherwise, where no form stays the surface is taken to be clean, though a few molecules may still break there, and where only another form does, whose layer wasn't calculated, the precursor has no rate. A layer is full by our own cut-off on what a further molecule gains, and a missing molecule's site is as it was before the inhibitor came. Further bonds, cross-links and reactions of a molecule's leftover ligands are left out, and only a few sorts of loss were searched. A form that has given off a by-product is assumed not to return, though on a hydroxylated oxide it might, by taking a neighbouring OH's proton.", "the_inhibitor's_fate": {"NiAl(110)": {"r²SCAN+rVV10": ["thins or decomposes", "thins or decomposes", "thins or decomposes"], "rev-vdW-DF2": ["thins or decomposes", "thins or decomposes", "thins or decomposes"], "optB88-vdW": ["thins or decomposes", "thins or decomposes", "thins or decomposes"]}, "SiO₂": {"r²SCAN+rVV10": ["reacts too slowly to stay", "reacts too slowly to stay", "reacts too slowly to stay"], "rev-vdW-DF2": ["reacts too slowly to stay", "reacts too slowly to stay", "reacts too slowly to stay"], "optB88-vdW": ["reacts too slowly to stay", "reacts too slowly to stay", "reacts too slowly to stay"], "HSE06-D3(BJ)": ["reacts too slowly to stay", "reacts too slowly to stay", "reacts too slowly to stay"], "ωB97M-V": ["reacts too slowly to stay", "reacts too slowly to stay", "reacts too slowly to stay"]}}, "log10_of_the_precursor's_uptake_on_NiAl(110)_over_that_on_SiO₂": {"without the inhibitor": {"r²SCAN+rVV10": [1.0, 1.8, 2.2], "rev-vdW-DF2": [2.0, 2.5, 2.8], "optB88-vdW": [0.0, 0.4, 1.0], "spread": [2.0, 2.1, 1.8]}}, "at_400_C": {"the inhibitor": "By r²SCAN+rVV10, on NiAl(110) the inhibitor thins or decomposes, and on SiO₂ it reacts too slowly to stay. On NiAl(110) the layer's form lasts only if the H that it loses is carried off. On NiAl(110) heat breaks up a better-held molecule of the layer in very roughly 10^-5 s (C₄H₉S* → C₄H₉* + S*, +0.7 eV), though its fragments may rejoin. What that leaves can differ from the calculated gap.", "without the inhibitor": "By r²SCAN+rVV10, on NiAl(110) the precursor binds by 3.7 eV and stays, and is assumed to be taken up at every collision, which is an upper limit, as any barrier on its way in is left out. On SiO₂ the precursor is taken up by reacting (O–H* + MoCl₅ → O–MoCl₄* + HCl), at about 10^2 s⁻¹. On SiO₂ that reaction may have an easier way than the one that is given, so the rate may be too low. Its calculated uptake is at least tenfold faster on NiAl(110) by r²SCAN+rVV10 and rev-vdW-DF2, but within tenfold on the two by optB88-vdW. It's over 1 s⁻¹ on both by all 3 methods."}}, "run_times": {"about": "Measured hours of all the calculations that this pair draws on, most of which other records share. A card is a GPU.", "programs": ["dft", "dft", "PET-MAD-S 1.6.0", "simple-dftd3 1.7"], "r²SCAN+rVV10": {"core_hours": 755.2}, "rev-vdW-DF2": {"core_hours": 70.86}, "optB88-vdW": {"core_hours": 68.32}, "HSE06-D3(BJ)": {"core_hours": 1.54, "card_hours": 0.15}, "ωB97M-V": {"core_hours": 0.53, "card_hours": 0.15}, "searches, and other runs": {"core_hours": 358.85, "card_hours": 0.22}}}